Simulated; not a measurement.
{"formula": "RbTl3Pa2Se6", "space_group": "C2/m", "property": "orbital make-up of the electronic states", "method": {"name": "r²SCAN+rVV10, with Löwdin's projections of the states", "program": "our DFT code", "known_error": "In our tests on 61 crystals, our DFT code and VASP agreed within 0.05 eV on a centre and 1 point on a share nine times in ten, but another choice of orbitals often changes a share by 10 to 60% of itself, and typically moves a centre by 0.1 eV, or by 0.3 for an early metal's d and 0.7 for a metal's p."}, "notes": ["Our DFT code projects the states on free atoms' orbitals, made orthogonal by Löwdin's method, and our own script averages over energy, so counts and shares are approximate.", "A shell's centre is the mean energy of the middle 80% of its filled states, over all its element's atoms, and its marks are the means around their 10% and 90% points. Its count includes its share of the bonds, so a formally empty shell has one too.", "Energies are from the valence-band top, and states are counted down to −12 eV, or −17 for Rb 4p, Tl 6s, Tl 6p, Pa 6d and Se 4p. A shell may have gaps between its marks, so its centre is a mean and needn't be a level. Weight in a distant band can pull a mark far out, and the centre too.", "In reality the 5f states of Pa are much changed by spin–orbit coupling and by correlation, which are left out, so their figures are only a rough guide.", "The shares of the highest filled and the lowest empty state are means over any states that are degenerate with them. Those within 0.3 eV can differ, since a flatter band nearby can outweigh that state.", "The rest of the states lies in shells that aren't named, such as most elements' outer s, or in no orbital, as between the atoms. Most metals' empty p shells aren't projected on, so their neighbours' counts and shares take in part of that weight.", "The d shell of Pa is wide enough to take in part of the neighbours' states, so its weight in the filled states can be too high.", "These states are calculated without spin–orbit coupling, which would split Rb 4p, Se 4p and Tl 6p, and could mix or swap the make-up of the band edges.", "The remaining notes are on the crystal's structure and ground state.", "Few compounds of Pa have been made, so a missing competing phase is likelier than usual.", "A partly filled 5f shell has several states in r²SCAN, and a calculation can end in one that is up to 0.1 eV per atom above the lowest, with another gap and another ranking of the magnetic orders.", "r²SCAN puts the filled 5f levels of protactinium too high and the empty ones too low, so the real gap may be much wider than r²SCAN's.", "The ground state's band edges weren't searched for again with spin–orbit coupling, so its gap with that may be too wide. The ground state's two gaps alone don't show whether spin–orbit coupling has inverted the bands.", "With spin–orbit coupling a gap in r²SCAN+rVV10 is usually too narrow, unless the bands are inverted, so it needn't be nearer the real one than the gap without.", "r²SCAN+rVV10 can choose the wrong magnetic order, or give one to a crystal that really has none."], "caution": "The crystal's structure or ground state is in some doubt; see the notes after the results.", "structure": {"cell": {"a": 19.741, "b": 4.317, "c": 9.184, "beta": 103.25}, "sites": [["Rb", "2a", 0, 0, 0], ["Tl", "2c", 0, 0, 0.5], ["Tl", "4i", 0.3453, 0, 0.1717], ["Pa", "4i", 0.3285, 0, 0.6679], ["Se", "4i", 0.1758, 0, 0.5557], ["Se", "4i", 0.1828, 0, 0.1285], ["Se", "4i", 0.468, 0, 0.7249]], "relaxed_in": "r²SCAN+rVV10", "starting_structure": "a calculated one from the Alexandria database"}, "values": {"filled_shells": {"Rb 4p": {"electrons_per_atom": 6.0, "centre_eV": -11.21, "lower_mark_eV": -11.7, "upper_mark_eV": -10.9}, "Tl 6s": {"electrons_per_atom": 1.9, "centre_eV": -5.43, "lower_mark_eV": -6.6, "upper_mark_eV": -1.7}, "Tl 6p": {"electrons_per_atom": 0.9, "centre_eV": null, "lower_mark_eV": null, "upper_mark_eV": -2.2}, "Pa 6d": {"electrons_per_atom": 2.4, "centre_eV": null, "lower_mark_eV": null, "upper_mark_eV": -2.0}, "Pa 5f": {"electrons_per_atom": 1.8, "centre_eV": -0.94, "lower_mark_eV": -3.0, "upper_mark_eV": 0.0}, "Se 4p": {"electrons_per_atom": 4.5, "centre_eV": -2.9, "lower_mark_eV": -4.7, "upper_mark_eV": -1.7}}, "shares_within_0.3_eV_of_the_valence_band_top_percent": {"Pa 5f": 97, "Se 4p": 1, "Pa 6d": 1, "Tl 6p": 1}, "shares_within_0.3_eV_of_the_conduction_band_bottom_percent": {"Pa 5f": 74, "Pa 6d": 12, "Tl 6p": 8, "Se 4p": 3, "the rest": 3}, "shares_of_the_highest_filled_state_percent": {"Pa 5f": 98, "Se 4p": 1}, "shares_of_the_lowest_empty_state_percent": {"Pa 5f": 70, "Pa 6d": 14, "Tl 6p": 12, "Se 4p": 1, "the rest": 2}}, "ground_state": {"method": "r²SCAN+rVV10", "program": "our DFT code", "energy_above_hull_meV_per_atom": 55, "magnetic_order": "antiferromagnetic"}, "notes_on_the_results": {"notes": ["Part of Tl 6p lies far down, among the s bands, which pull its lower mark down to −12.9 eV, and can pull its centre too, which comes out at −4.60 eV, so neither is given as a value.", "Part of Pa 6d lies far down, among the s bands, which pull its lower mark down to −13.1 eV, and can pull its centre too, which comes out at −4.55 eV, so neither is given as a value.", "The highest energy at which Rb 4p holds most of the states is −10.89 eV, with no empty range between that and the next filled states.", "The remaining notes are on the crystal's structure and ground state.", "The ground state's moments on protactinium are the spins alone, without the orbital moments that spin–orbit coupling brings. The real moments on protactinium, and their order, may be quite different, or they may vanish."]}, "run_times": {"this_property": ["Our DFT code, r²SCAN+rVV10 single point with density of states (24 atoms, 48 k-points, 294-point k-mesh for the density of states, spin-polarised): 7.5 min on 16 vCPUs (Intel Xeon)."]}}